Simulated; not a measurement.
{"formula": "Ni2CuSb", "space_group": "Fm-3m", "property": "electron–phonon coupling and superconductivity", "method": {"name": "An attempt at harmonic phonons and their coupling to the electrons by linear response in PBEsol, with spin–orbit coupling", "program": "dft", "known_error": "In our tests on 11 heavy superconductors it gave 0.4 to 3.4 times the measured transition temperatures, and typically 0.8 times."}, "notes": ["The second relaxation has no spin–orbit coupling.", "It's in PBEsol since we don't run r²SCAN's linear response with spin–orbit coupling."], "structure": {"cell": {"a": 5.924}, "sites": [["Ni", "8c", 0.25, 0.25, 0.25], ["Cu", "4a", 0, 0, 0], ["Sb", "4b", 0.5, 0.5, 0.5]], "relaxed_in": "r²SCAN", "starting_structure": "a calculated one from the Materials Project"}, "values": {"electron_phonon_coupling_lambda": null, "superconducting_temperature_K": null}, "ground_state": {"method": "r²SCAN", "program": "dft", "energy_above_hull_meV_per_atom": 67, "magnetic_order": "none"}, "notes_on_the_results": {"notes": ["No value is given. In PBEsol it has an imaginary harmonic phonon, of 5.0i meV at q = (0.67, 0.67, 0) in the reciprocal axes of the cell that is given. The crystal may distort, or be held by its atoms' own motion, or the functional may be wrong. In that phonon, Ni has 63% of the atoms' mean square displacement, Sb 20% and Cu 18%. Of the mean square motion between Ni and its nearest neighbours (Cu and Sb), 1% is along the bonds and the rest across them. For the linear response, the crystal was first relaxed again in PBEsol, where its volume is 1.1% smaller."]}, "run_times": {"this_property": ["PBEsol single point (4 atoms, 6×6×6 k-mesh): 5 s on 4 vCPUs (Intel Xeon).", "PBEsol relaxation, 2 runs (4 atoms, 5 steps): 6 s (9×9×9 k-mesh) and 15 s (16×16×16 k-mesh) on 4 vCPUs (Intel Xeon).", "PBEsol+SOC DFPT electron–phonon coupling with its ground state, Boltzmann resistivity and Eliashberg equations, stopped early after an imaginary phonon (4 atoms, 9×9×9 k-mesh, 3×3×3 q-mesh): 86 s on 60 vCPUs (Intel Xeon).", "Together these used 88 vCPU-minutes."]}}